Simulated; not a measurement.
{"formula": "Ni2SnTe", "space_group": "P-6m2", "property": "Bader charges", "method": {"name": "r²SCAN, with Bader's analysis of the density", "program": "our DFT code", "known_error": "In our tests on over 100 crystals, our DFT code's and VASP's mean charges of an element differed by 0.01 e in the median, and by about 0.3 e at most, in perchlorates, where our DFT code's match a calculation with all the electrons."}, "notes": ["A Bader charge is not an oxidation state: in a salt it's usually smaller, and in an alloy it also counts how the atoms share the space.", "Our own script averages the atoms' charges, and gives any maximum of the density on a bond between two like atoms of a non-metal or metalloid to those atoms.", "Electrons between the atoms, as in an electride, count as an atom's unless the density has a maximum there.", "The values leave out spin–orbit coupling."], "structure": {"cell": {"a": 3.942, "c": 5.17}, "sites": [["Ni", "2g", 0, 0, 0.2504], ["Sn", "1c", "1/3", "2/3", 0], ["Te", "1f", "2/3", "1/3", 0.5]], "relaxed_in": "r²SCAN", "starting_structure": "a calculated one, made by putting other elements into a structure from the Materials Project or the Crystallography Open Database and relaxing it with the learned potential PET-OMat"}, "values": {"mean_charges_e": {"Ni": -0.17, "Sn": 0.53, "Te": -0.18}, "mean_basin_volumes_Å3": {"Ni": 13.0, "Sn": 19.7, "Te": 23.9}}, "ground_state": {"method": "r²SCAN", "program": "our DFT code", "energy_above_hull_meV_per_atom": 23, "magnetic_order": "none"}, "run_times": {"this_property": ["Our DFT code, r²SCAN single point with Bader charges (4 atoms, 3,757 k-points): 22 s on 4 vCPUs (AMD EPYC)."]}}